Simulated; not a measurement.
{"formula": "Y11Co4In9", "space_group": "Cmmm", "property": "electric field gradients and quadrupole couplings", "method": {"name": "r²SCAN", "program": "dft", "known_error": "In our tests on 74 crystals, none a known magnet or with a U, 83 quadrupole couplings lay typically 10% from the measured ones, but small ones can be far off, and in four salts with nearly degenerate d orbitals Fe's Mössbauer splittings were mostly 1.6 to 3 times too large."}, "notes": ["The gradients are for atoms at rest. Vzz is the tensor's principal value of largest size. A coupling is the size of eQVzz/h, for the isotope's tabulated quadrupole moment Q (Stone, IAEA, INDC(NDS)-0833, 2021). A site's number counts its element's sites in the structure's order.", "Spin–orbit coupling is left out, which can move the gradients at and beside In. In our tests it moved some heavy elements' by next to nothing, and Bi's in Bi₂Se₃ by over half.", "The gradients are those of the magnetic state, whose order, uneven filling of the orbitals or slight distortion can give a site a gradient or an asymmetry that the structure's symmetry forbids. Where it makes a site's atoms differ, the largest is given. An NQR line leaves out the hyperfine field of that order, which would split it.", "The remaining notes are on the crystal's structure and ground state.", "r²SCAN puts the magnetic metals Cr, Fe and Co too low in energy beside many of their compounds, so one that has been made can seem unstable, most of all where that element is among its competing phases.", "r²SCAN can give a metal moments that are too large, or that the real one lacks, and can choose the wrong order."], "caution": "Some of these results are doubtful; see the notes after them.", "structure": {"cell": {"a": 14.357, "b": 21.543, "c": 3.713}, "sites": [["Y", "2a", 0, 0, 0], ["Y", "4g", 0.3051, 0, 0], ["Y", "4i", 0, 0.1614, 0], ["Y", "4i", 0, 0.3688, 0], ["Y", "8p", 0.2496, 0.1676, 0], ["Co", "8q", 0.1443, 0.4037, 0.5], ["In", "2c", 0.5, 0, 0.5], ["In", "8q", 0.107, 0.2617, 0.5], ["In", "8q", 0.1464, 0.0719, 0.5]], "relaxed_in": "r²SCAN", "starting_structure": "a calculated one from the Alexandria database"}, "values": {"sites": {"Y1": {"Vzz_1e21_V_per_m2": 3.38, "asymmetry": 0.97}, "Y2": {"Vzz_1e21_V_per_m2": 5.72, "asymmetry": 0.19}, "Y3": {"Vzz_1e21_V_per_m2": -1.11, "asymmetry": 0.82}, "Y4": {"Vzz_1e21_V_per_m2": 5.87, "asymmetry": 0.27}, "Y5": {"Vzz_1e21_V_per_m2": 1.97, "asymmetry": 0.21}, "Co": {"Vzz_1e21_V_per_m2": 1.03, "asymmetry": 0.82, "isotope": "59Co", "quadrupole_coupling_size_MHz": 10.5, "highest_NQR_line_MHz": 2.09}, "In1": {"Vzz_1e21_V_per_m2": 11.6, "asymmetry": 0.06, "Vzz_axis": "along c", "isotope": "115In", "quadrupole_coupling_size_MHz": 217, "highest_NQR_line_MHz": 36.1}, "In2": {"Vzz_1e21_V_per_m2": -6.39, "asymmetry": 0.55, "Vzz_axis": "towards a neighbouring Co", "isotope": "115In", "quadrupole_coupling_size_MHz": 119, "highest_NQR_line_MHz": 19.4}, "In3": {"Vzz_1e21_V_per_m2": -7.37, "asymmetry": 0.36, "Vzz_axis": "towards a neighbouring Co", "isotope": "115In", "quadrupole_coupling_size_MHz": 138, "highest_NQR_line_MHz": 22.7}}}, "ground_state": {"method": "r²SCAN", "program": "dft", "energy_above_hull_meV_per_atom": 12, "magnetic_order": "ferromagnetic", "kind_of_order_is_decided_in_this_method": false}, "notes_on_the_results": {"notes": ["By Löwdin's projections, In1's p orbital along the axis of Vzz holds 0.72 electrons, and the two across it 0.94 each on average; In2's p orbital along the axis of Vzz holds 0.90 electrons, and the two across it 0.78 each on average; In3's p orbital along the axis of Vzz holds 0.90 electrons, and the two across it 0.78 each on average. These counts move charge from anions to cations, so they compare only between sites with like neighbours, and to about 0.03 electron. In our tests such counts followed large changes of a gradient, but not always those of about 10%.", "At Y1, Y2, Y3, Y4, Y5 and Co, a coarser mesh of k-points may change the gradient by up to a quarter, or by 0.04 × 10²¹ V/m² where it is small.", "Where the asymmetry is near 1, Vzz's sign and axis say little.", "The remaining notes are on the crystal's structure and ground state.", "The magnetic order is undecided, since the lowest states are too close to rank with confidence."]}, "run_times": {"this_property": ["r²SCAN single point with electric field gradients, 2 runs (24 atoms, spin-polarised): 1.9 min (168 k-points) and 4.3 min (330 k-points) on 16 vCPUs.", "r²SCAN single point (24 atoms, 176 k-points, spin-polarised): 3.6 min on 16 vCPUs (AMD EPYC).", "Together these used 2.6 vCPU-hours."]}}